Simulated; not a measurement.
{"formula": "NbMn4P2", "space_group": "P4_2/mnm", "property": "electric field gradients and quadrupole couplings", "method": {"name": "r²SCAN", "program": "dft", "known_error": "In our tests on 74 crystals, none a known magnet or with a U, 83 quadrupole couplings lay typically 10% from the measured ones, but small ones can be far off, and in four salts with nearly degenerate d orbitals Fe's Mössbauer splittings were mostly 1.6 to 3 times too large."}, "notes": ["The gradients are for atoms at rest. Vzz is the tensor's principal value of largest size. A coupling is the size of eQVzz/h, for the isotope's tabulated quadrupole moment Q (Stone, IAEA, INDC(NDS)-0833, 2021).", "The gradients are those of the magnetic state, whose order, uneven filling of the orbitals or slight distortion can give a site a gradient or an asymmetry that the structure's symmetry forbids. Where it makes a site's atoms differ, the largest is given. An NQR line leaves out the hyperfine field of that order, which would split it.", "The remaining notes are on the crystal's structure and ground state.", "r²SCAN can give a metal moments that are too large, or that the real one lacks, and can choose the wrong order."], "caution": "Some of these results are doubtful; see the notes after them.", "structure": {"cell": {"a": 6.813, "c": 3.746}, "sites": [["Nb", "2a", 0, 0, 0], ["Mn", "8i", 0.1546, 0.5919, 0], ["P", "4f", 0.2872, 0.2872, 0]], "relaxed_in": "r²SCAN", "starting_structure": "a calculated one, made by putting other elements into a structure from the Materials Project or the Crystallography Open Database and relaxing it with the learned potential PET-OMat"}, "values": {"sites": {"Nb": {"Vzz_1e21_V_per_m2": 3.69, "asymmetry": 0.24, "Vzz_axis": "along c", "isotope": "93Nb", "quadrupole_coupling_size_MHz": 28.6, "highest_NQR_line_MHz": 4.74}, "Mn": {"Vzz_1e21_V_per_m2": -3.62, "asymmetry": 0.23, "isotope": "55Mn", "quadrupole_coupling_size_MHz": 28.9, "highest_NQR_line_MHz": 8.58}, "P": {"Vzz_1e21_V_per_m2": 3.07, "asymmetry": 0.19}}}, "ground_state": {"method": "r²SCAN", "program": "dft", "energy_above_hull_meV_per_atom": 127, "magnetic_order": "antiferromagnetic"}, "notes_on_the_results": {"notes": ["By Löwdin's projections, Nb's d orbitals hold 4.46 electrons, and dxy + dx²−y² − (dxz + dyz)/2 − dz² is +0.06, with z along the axis of Vzz. These counts move charge from anions to cations, so they compare only between sites with like neighbours, and to about 0.03 electron. A positive imbalance makes Vzz more positive, but uneven p orbitals, which aren't counted, often outweigh it.", "At Mn and P, a coarser mesh of k-points may change the gradient by up to a quarter, or by 0.04 × 10²¹ V/m² where it is small."]}, "run_times": {"this_property": ["r²SCAN single point with electric field gradients, 2 runs (14 atoms, spin-polarised): 40 s (504 k-points) and 84 s (1,078 k-points) on 16 vCPUs (AMD EPYC).", "r²SCAN single point (14 atoms, 504 k-points, spin-polarised): 50 s on 16 vCPUs (AMD EPYC).", "Together these used 46 vCPU-minutes."]}}